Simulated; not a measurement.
{"material": "amorphous DyLaO₃ on GaN", "family": "amorphous insulators on GaN and silicon carbide", "design": {"channel": "GaN", "host": "La", "guest": "Dy", "share": 0.5, "nitrogen": 0}, "what": "one cell of amorphous DyLaO₃", "formula": "Dy19La19O57", "method": "Quenched from the melt with the learned potential PET-MAD, which also gave the vibrations, and relaxed with its cell in r²SCAN (our DFT code). The gap with vibrations is from one snapshot, so its difference from the gap at rest is noisy. A gap is at Γ. It passes over one filled level for every 20 anions, and up to as many empty ones that are spread over fewer than ten atoms. The optical permittivity is from r²SCAN in VASP.", "check_against_measurements": {"summary": "Barriers for holes were compared with 18 photoemission values from three groups, mostly of simple oxides on GaN. A change of insulator within one group's values was 0.63 eV off, against 1.03 eV for predicting no change, but among the metal oxides alone it was hardly better than predicting no change. Barriers for electrons failed the same check (1.6 eV off, no better than no change), and oxynitrides, the interface's own dipole and the other properties are unchecked.", "properties": {"barrier for holes": {"bar": "missed, with an error in a change of 0.63 eV, where 0.5 was allowed and predicting no change gives 1.03", "least_change_taken_as_resolved": "0.65 eV"}}, "failed": {"barrier for electrons": "an error in a change of 1.63 eV, against a bar of 0.50 and 1.60 for predicting no change"}}, "known_limit": "Against 12 measured cases on GaN and SiC, ten of this method's conduction edges were within about 0.8 eV, as often high as low. MgO's was about 3 eV too low, and that of an oxide of Al and Ti 1.5 eV too high. So a change in the barrier for electrons between insulators was no better than predicting none. Where our DFT code holds a lanthanide's 4f shell in the core, it uses pslibrary's PAW files with an added f projector. That projector was set by agreement with VASP, so a repeat in VASP isn't wholly independent.", "caveats": ["The learned potential treated Dy as Y. DFT has Dy with its 4f shell in the core, so the edges leave out any 4f levels.", "By our own rule, a cell is partly crystallised if its cations' strongest Bragg peak is over half a perfect crystal's. Glassy ones have 0.15 to 0.4 of it, and some lie between.", "The hybrid's gaps of these glasses can miss those of real films by about 2 eV either way. Silica's is 9.9 eV against a measured 8.9 (Afanas'ev and Stesmans, 2000), and MgO's barriers on GaN are 2.3 eV for holes and 0.1 for electrons, against a measured 1.2 and 2.8 (Supardan and colleagues, 2019)."], "quench_ps": 14.4, "partly_crystallised": false, "density_g_cm3": 6.865, "optical_permittivity_zz": 3.933, "gap_ev": {"r2scan": 3.673, "hse06": 4.637, "dielectric_dependent_pbe0": 5.409, "dielectric_dependent_pbe0_with_vibrations": 5.274}, "cations": {"Dy": {"anions_around": 5.947, "median_bond_angstrom": 2.264}, "La": {"anions_around": 6.053, "median_bond_angstrom": 2.427}}, "largest_force_left_ev_angstrom": 0.04, "structure_from_learned_potential": {"lattice_angstrom": [[11.738, 0.0, 0.0], [0.0, 11.738, 0.0], [0.0, 0.0, 11.738]], "sites_fractional": [["Dy", 0.6453, 0.0459, 0.4547], ["O", 0.0287, 0.3988, 0.0972], ["Dy", 0.6417, 0.5916, 0.3005], ["Dy", 0.4994, 0.1319, 0.6901], ["O", 0.9242, 0.7428, 0.1974], ["Dy", 0.8928, 0.4959, 0.7833], ["Dy", 0.8065, 0.2533, 0.5973], ["O", 0.4815, 0.706, 0.3328], ["O", 0.615, 0.0036, 0.8149], ["La", 0.9844, 0.8068, 0.8699], ["O", 0.1495, 0.0037, 0.6446], ["O", 0.1505, 0.1497, 0.9718], ["O", 0.2994, 0.757, 0.6138], ["La", 0.1118, 0.6539, 0.5864], ["O", 0.2145, 0.9685, 0.361], ["Dy", 0.4173, 0.6546, 0.7174], ["O", 0.1827, 0.2263, 0.4403], ["Dy", 0.7054, 0.314, 0.3235], ["O", 0.4627, 0.9648, 0.2913], ["O", 0.9281, 0.9964, 0.8182], ["O", 0.9794, 0.3483, 0.8577], ["La", 0.9148, 0.5583, 0.1051], ["O", 0.8026, 0.16, 0.4204], ["La", 0.1507, 0.4359, 0.9105], ["Dy", 0.6508, 0.5142, 0.5992], ["La", 0.8227, 0.8062, 0.4152], ["O", 0.7953, 0.5356, 0.9453], ["La", 0.6301, 0.6503, 0.956], ["O", 0.2863, 0.3602, 0.0138], ["O", 0.546, 0.4399, 0.3118], ["O", 0.6191, 0.6421, 0.7411], ["La", 0.4294, 0.3961, 0.1437], ["O", 0.22, 0.7085, 0.3984], ["O", 0.6664, 0.1413, 0.6143], ["Dy", 0.3563, 0.3863, 0.6868], ["O", 0.4425, 0.7689, 0.0262], ["O", 0.4675, 0.8235, 0.7763], ["O", 0.23, 0.4923, 0.563], ["La", 0.5487, 0.1055, 0.163], ["La", 0.0729, 0.1379, 0.7827], ["O", 0.3696, 0.054, 0.8104], ["O", 0.9716, 0.4804, 0.6085], ["Dy", 0.7726, 0.0264, 0.9149], ["O", 0.1967, 0.3069, 0.7422], ["O", 0.9692, 0.9339, 0.3644], ["Dy", 0.1026, 0.3515, 0.56], ["O", 0.7304, 0.9406, 0.2886], ["O", 0.3833, 0.0421, 0.0493], ["La", 0.667, 0.8389, 0.7184], ["O", 0.7797, 0.8151, 0.9246], ["O", 0.5123, 0.2459, 0.0347], ["O", 0.7407, 0.4017, 0.723], ["Dy", 0.087, 0.7965, 0.2985], ["O", 0.7539, 0.3926, 0.4876], ["O", 0.1933, 0.8331, 0.8624], ["O", 0.2831, 0.4785, 0.2507], ["O", 0.7134, 0.8932, 0.5449], ["Dy", 0.8719, 0.0793, 0.2618], ["O", 0.775, 0.2073, 0.9242], ["La", 0.0741, 0.0651, 0.4743], ["O", 0.3087, 0.5523, 0.8201], ["O", 0.5565, 0.4906, 0.0199], ["O", 0.0383, 0.4122, 0.3894], ["O", 0.4688, 0.2858, 0.8051], ["La", 0.6381, 0.3426, 0.9062], ["La", 0.3608, 0.8565, 0.4322], ["O", 0.961, 0.683, 0.7323], ["Dy", 0.7899, 0.8525, 0.1209], ["La", 0.3704, 0.1584, 0.4116], ["O", 0.5684, 0.1837, 0.3453], ["Dy", 0.2873, 0.9113, 0.7231], ["O", 0.4132, 0.255, 0.5738], ["Dy", 0.4775, 0.9364, 0.9274], ["Dy", 0.3458, 0.198, 0.9388], ["O", 0.18, 0.8356, 0.1394], ["O", 0.3244, 0.2081, 0.2234], ["Dy", 0.8953, 0.5138, 0.4329], ["O", 0.9826, 0.6867, 0.4392], ["O", 0.988, 0.2039, 0.6096], ["O", 0.7251, 0.6292, 0.4664], ["O", 0.6672, 0.7075, 0.1539], ["O", 0.8723, 0.0127, 0.0785], ["O", 0.4682, 0.521, 0.5932], ["La", 0.1457, 0.3291, 0.251], ["O", 0.6174, 0.9426, 0.0617], ["O", 0.0418, 0.1513, 0.217], ["O", 0.4553, 0.007, 0.5453], ["La", 0.2082, 0.0409, 0.1489], ["La", 0.2475, 0.7142, 0.0045], ["Dy", 0.5177, 0.8218, 0.1872], ["O", 0.7804, 0.2245, 0.1798], ["La", 0.352, 0.5528, 0.4091], ["O", 0.0649, 0.6251, 0.9725], ["O", 0.7981, 0.4901, 0.2657], ["La", 0.9393, 0.2327, 0.0365]]}, "structure_after_r2scan": {"lattice_angstrom": [[11.57, 0.208, 0.084], [0.208, 11.648, 0.482], [0.084, 0.482, 11.94]], "sites_fractional": [["Dy", 0.6522, 0.0551, 0.4556], ["O", 0.009, 0.4013, 0.0838], ["Dy", 0.6439, 0.5927, 0.3035], ["Dy", 0.4994, 0.1309, 0.6901], ["O", 0.9223, 0.7216, 0.2351], ["Dy", 0.878, 0.4826, 0.7694], ["Dy", 0.806, 0.2625, 0.5859], ["O", 0.4833, 0.7061, 0.3403], ["O", 0.6172, 0.9891, 0.8187], ["La", 0.9999, 0.7906, 0.8625], ["O", 0.1502, 0.9859, 0.6579], ["O", 0.1547, 0.1446, 0.9749], ["O", 0.3223, 0.7537, 0.6371], ["La", 0.1508, 0.6385, 0.6049], ["O", 0.241, 0.9886, 0.3883], ["Dy", 0.4281, 0.627, 0.755], ["O", 0.1689, 0.2226, 0.4285], ["Dy", 0.7034, 0.32, 0.3154], ["O", 0.4779, 0.9738, 0.3063], ["O", 0.938, 0.9909, 0.8343], ["O", 0.9724, 0.3424, 0.852], ["La", 0.899, 0.5651, 0.0981], ["O", 0.8079, 0.1696, 0.4133], ["La", 0.1317, 0.4561, 0.8971], ["Dy", 0.649, 0.5234, 0.5936], ["La", 0.8328, 0.8091, 0.4327], ["O", 0.7722, 0.5164, 0.9392], ["La", 0.6339, 0.6687, 0.9519], ["O", 0.2747, 0.3692, 0.9959], ["O", 0.5341, 0.4528, 0.2819], ["O", 0.6366, 0.6483, 0.728], ["La", 0.4159, 0.418, 0.1149], ["O", 0.2356, 0.7103, 0.4162], ["O", 0.6633, 0.151, 0.6051], ["Dy", 0.3467, 0.379, 0.6667], ["O", 0.4357, 0.7826, 0.0575], ["O", 0.466, 0.7982, 0.8209], ["O", 0.2339, 0.4737, 0.5324], ["La", 0.574, 0.1182, 0.1564], ["La", 0.08, 0.1303, 0.7837], ["O", 0.3668, 0.0494, 0.8172], ["O", 0.9361, 0.4427, 0.5946], ["Dy", 0.7748, 0.0137, 0.9189], ["O", 0.1862, 0.2991, 0.7248], ["O", 0.9866, 0.9324, 0.3585], ["Dy", 0.0968, 0.3417, 0.5476], ["O", 0.7375, 0.9443, 0.2954], ["O", 0.3915, 0.0545, 0.0596], ["La", 0.6246, 0.8538, 0.6896], ["O", 0.8178, 0.7907, 0.9646], ["O", 0.5068, 0.2648, 0.0298], ["O", 0.726, 0.3904, 0.7122], ["Dy", 0.085, 0.778, 0.315], ["O", 0.7346, 0.4047, 0.472], ["O", 0.198, 0.8225, 0.883], ["O", 0.2735, 0.5379, 0.2022], ["O", 0.7518, 0.9161, 0.5567], ["Dy", 0.8767, 0.0802, 0.262], ["O", 0.7561, 0.1961, 0.926], ["La", 0.0756, 0.0548, 0.4855], ["O", 0.2685, 0.5349, 0.7642], ["O", 0.5004, 0.5335, 0.9342], ["O", 0.0458, 0.4308, 0.3768], ["O", 0.4634, 0.2799, 0.7948], ["La", 0.6279, 0.3511, 0.8883], ["La", 0.3756, 0.8512, 0.4501], ["O", 0.0043, 0.6245, 0.7564], ["Dy", 0.8038, 0.8475, 0.139], ["La", 0.3658, 0.1586, 0.3965], ["O", 0.5693, 0.19, 0.3352], ["Dy", 0.2937, 0.8976, 0.7441], ["O", 0.4021, 0.2375, 0.5646], ["Dy", 0.476, 0.9379, 0.9415], ["Dy", 0.3432, 0.2042, 0.9362], ["O", 0.1786, 0.8449, 0.1642], ["O", 0.3214, 0.2518, 0.224], ["Dy", 0.897, 0.5239, 0.4249], ["O", 0.9941, 0.683, 0.4694], ["O", 0.9871, 0.1914, 0.608], ["O", 0.7261, 0.642, 0.4581], ["O", 0.6678, 0.707, 0.1549], ["O", 0.8731, 0.0152, 0.0872], ["O", 0.4673, 0.5232, 0.6056], ["La", 0.1324, 0.3387, 0.238], ["O", 0.6287, 0.9434, 0.0633], ["O", 0.0412, 0.1612, 0.2073], ["O", 0.4921, 0.9747, 0.573], ["La", 0.2035, 0.0443, 0.1501], ["La", 0.2471, 0.71, 0.0532], ["Dy", 0.5232, 0.8347, 0.199], ["O", 0.7681, 0.2241, 0.175], ["La", 0.3493, 0.5487, 0.3793], ["O", 0.0671, 0.6369, 0.9978], ["O", 0.7996, 0.4887, 0.2605], ["La", 0.9273, 0.2331, 0.0269]]}, "run_times": ["r²SCAN and HSE06 on the channel's crystal in our DFT code (4 atoms): 11 s on 16 vCPUs (Intel Xeon).", "melt, quench and vibrations of the glass with PET-MAD, 6 runs (95 atoms): 1,650 to 1,878 s each on 4 vCPUs (AMD EPYC).", "r²SCAN relaxation of the glass in our DFT code, 6 runs (95 atoms): 185 to 616 s each on 16 vCPUs (AMD EPYC, Intel Xeon).", "levels of the glass in our DFT code, once with HSE06 and twice with dielectric-dependent PBE0, 6 runs (95 atoms): 263 to 731 s each on 16 vCPUs (AMD EPYC, Intel Xeon).", "melt and quench of the insulator on the channel with PET-MAD, 10 runs (277 atoms): 744 to 3,292 s each on 16 vCPUs (AMD EPYC, Intel Xeon).", "r²SCAN relaxation of the stack in our DFT code, 10 runs (367 atoms): 502 to 929 s each on 16 vCPUs (AMD EPYC, Intel Xeon)."]}